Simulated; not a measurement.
{"formula": "TiCrNi6", "space_group": "P-6m2", "property": "Bader charges", "method": {"name": "r²SCAN, with Bader's analysis of the density", "program": "our DFT code", "known_error": "In our tests on over 100 crystals, our DFT code's and VASP's mean charges of an element differed by 0.01 e in the median, and by about 0.3 e at most, in perchlorates, where our DFT code's match a calculation with all the electrons."}, "notes": ["A Bader charge is not an oxidation state: in a salt it's usually smaller, and in an alloy it also counts how the atoms share the space.", "Our own script averages the atoms' charges, and gives any maximum of the density on a bond between two like atoms of a non-metal or metalloid to those atoms.", "Electrons between the atoms, as in an electride, count as an atom's unless the density has a maximum there.", "The remaining notes are on the crystal's structure and ground state.", "r²SCAN puts the magnetic metals Cr, Fe and Co too low in energy beside many of their compounds, so one that has been made can seem unstable, most of all where that element is among its competing phases.", "r²SCAN can give a metal moments that are too large, or that the real one lacks, and can choose the wrong order."], "structure": {"cell": {"a": 5.024, "c": 4.091}, "sites": [["Ti", "1a", 0, 0, 0], ["Cr", "1d", "1/3", "2/3", 0.5], ["Ni", "3j", 0.5008, 0.4992, 0], ["Ni", "3k", 0.8287, 0.1713, 0.5]], "relaxed_in": "r²SCAN", "starting_structure": "a calculated one, made by putting other elements into a structure from the Materials Project or the Crystallography Open Database and relaxing it with the learned potential PET-OMat"}, "values": {"mean_charges_e": {"Ti": 1.45, "Cr": 0.87, "Ni": -0.39}, "mean_basin_volumes_Å3": {"Ti": 8.8, "Cr": 9.8, "Ni": 11.8}}, "ground_state": {"method": "r²SCAN", "program": "our DFT code", "energy_above_hull_meV_per_atom": 34, "magnetic_order": "antiferromagnetic"}, "run_times": {"this_property": ["Our DFT code, r²SCAN single point with Bader charges (16 atoms, 864 k-points, spin-polarised): 55 s on 16 vCPUs (AMD EPYC)."]}}